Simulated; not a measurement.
{"property": "formation energy and charge levels of a defect in a 2D semiconductor or insulator", "host": "monolayer WSSe (Janus 2H)", "formula": "WSSe", "defect": "an adatom of Au on the S face", "symbol": "Au_ad", "series": ["Adatoms on the S face, in monolayer WSSe, with what is put in changing", "Monolayers with Au as an adatom, with the host changing"], "method": "Plane-wave PAW DFT in our DFT code, on a free-standing monolayer that repeats only in its plane, with no symmetry and no vibrations. r²SCAN+rVV10 made 91 rough relaxations in a cell of 48 sites at one k-point, from different sites, remade bonds, random moves and net spins, and from the lowest neutral shapes among 120 relaxations in the learned potential PET-MAD and in another. r²SCAN+rVV10 relaxed the lowest few at each charge in the main cell of 108 sites at Γ, and HSE06, which has no dispersion here, relaxed the lowest few of those, and each charge's shape at the next. r²SCAN+rVV10 also tried HSE06's lowest. rev-vdW-DF2 relaxed only r²SCAN+rVV10's lowest, or failing that HSE06's. Each of these three functionals has its own lattice, which is held. Forces were brought under 0.025 eV/Å. The charges from −2 to +2 were tried. The screened hybrid is a single point on HSE06's structure. It is r²SCAN with a share of exact exchange that follows the sheet's calculated screening, from 7% at short range to 100% at long range. Spin–orbit coupling is only in the values that name it, which are single points with any moment along the normal. Each listed charge's lowest state in the main cell was tested by our DFT code's search for lower electronic states. A charged cell is corrected to a lone defect by our own form of the dielectric-slab correction (after Komsa and others, Phys. Rev. X 4, 031044), with r²SCAN+rVV10's static polarisabilities and the far atoms' potentials.", "lab_check_and_known_error": "This kind missed its lab check for levels, sites and ionisation energies, and passed it for the type of doping. The levels were measured by tunnelling in Mo and W dichalcogenides on substrates, while these sheets are free, and are themselves uncertain by 0.1 to 0.35 eV. With spin–orbit shifts added, HSE06's one-electron levels missed 21 measured depths by 0.30 eV on average (14% of the gap, against a mark of 10%), mostly by being shallower, and ordered 87% of clearly different pairs rightly. Its charge transition levels missed 12 by 0.29 eV (15%), the screened hybrid's by 0.27 (14%), and both ordered only 55% rightly. HSE06 had the measured type of doping in 24 of 26 cases, and the site, shape or spin in 10 of 14, some of them measured on thicker crystals, and two hosts' ionisation energies missed by 3% on average. Before doubtful measurements were set aside those were 25 of 29, 10 of 15 and, for three hosts, 6%. No formation energy was checked against a measurement. In r²SCAN+rVV10, and mostly in Mo and W dichalcogenides, a cell about twice as large moved formation energies and levels by 0.02 eV on average (under 1% of the mean energy or gap), though a shallow carrier's can move by 0.2. In that functional VASP repeated 49 formation energies to 0.02 eV on average (0.7% of their mean size), and 99 levels to under 0.01 eV (0.3% of the gap). In 59 cases from across this kind, a search with three times the starts found an HSE06 state that was over 0.1 eV lower (4% of a typical gap) at 10 of 195 charges, by up to 0.85 eV, though at none in a Mo or W dichalcogenide.", "definitions": "A defect counts as named while its guests stay near their sites and no other atom leaves its own by most of a bond. Other defects of the same atoms, such as swaps, weren't searched in full. Charge transition levels are thermodynamic, between the lowest shapes and spins found at each charge, and include the weakly screened energy of charging a sheet in vacuum. Of the band gaps, only the screened hybrid's and G₀W₀'s have that energy too, so a level just beyond another method's edge (a negative depth) can be inside a free sheet's gap. The screened hybrid's depths can be a few tenths of an eV too large, as its gap is mostly wider than G₀W₀'s and lacks spin–orbit coupling. A substrate or a dielectric would narrow the gap, and make donors and acceptors shallower. A carrier spreads over the cell if its mean weight on the outer half of the atoms is over 60% of that on all. A charge that is only such a carrier isn't counted, and a method that doesn't hold a charge has no value for its levels. A defect that is positive at mid-gap acts as a donor, and one that is negative as an acceptor, while a neutral one may still be a deep trap. There two charges are given where a level lies within 0.1 eV, and a neutral defect's spread carrier counts as given up. The screening length is 2π times the in-plane polarisability. One-electron levels are Kohn–Sham eigenvalues above that method's valence band, aligned by the far atoms with no charge correction. They're among the ten bands on either side of the last filled one, less those that spread over the cell. Without spin or spin–orbit coupling each holds two electrons. HSE06's solid reservoirs have r²SCAN+rVV10's cells, which are scaled to its own minimum unless they hold layers, chains or molecules. In a limit that is rich in one of the host's elements, the monolayer sets the other's, and no further compound is considered. A method in which the monolayer is unstable against its elements has no such limits. Heights count from the bent sheet, and nearest atoms are in Å from the defect's middle, with z along the normal. Moments are Hirshfeld's. A small v is a vacancy.", "notes": ["At the charge +2, r²SCAN+rVV10 didn't hold a further hole at the defect.", "At the charge -2, r²SCAN+rVV10 didn't hold a further electron at the defect."], "host_values": {"vacuum": "Energies count from the mean of the two faces' vacuum levels. In HSE06 that of the S face, at positive z, lies 0.74 eV above the Se face's.", "lattice_constants_Å": {"HSE06": [3.222], "r²SCAN+rVV10": [3.234], "rev-vdW-DF2": [3.238]}, "bonds_in_HSE06_Å": {"W–S": [2.41], "W–Se": [2.52]}, "band_gap_eV": {"HSE06": 2.24, "screened hybrid": 2.76, "r²SCAN+rVV10": 1.85, "rev-vdW-DF2": 1.74, "r²SCAN+rVV10 with spin–orbit coupling": 1.58, "G₀W₀ from r²SCAN, on HSE06's structure": 2.54}, "valence_band_from_the_vacuum_eV": {"HSE06": -5.82, "screened hybrid": -6.12, "r²SCAN+rVV10": -5.67, "rev-vdW-DF2": -5.64, "r²SCAN+rVV10 with spin–orbit coupling": -5.43}, "static_screening_length_in_r²SCAN+rVV10_Å": 41.2, "formation_energy_eV_per_formula_unit": {"HSE06": -2.31, "r²SCAN+rVV10": -2.05, "rev-vdW-DF2": -1.95}}, "formation_energy_when_neutral_eV": {"from fcc Au": {"HSE06": 2.51, "r²SCAN+rVV10": 2.83, "rev-vdW-DF2": 2.5}}, "energy_released_as_the_free_neutral_atom_joins_the_sheet_eV": {"HSE06": 0.41, "r²SCAN+rVV10": 0.99, "rev-vdW-DF2": 0.87}, "charge_with_the_Fermi_level_at_mid_gap": {"HSE06": "0", "screened hybrid": "0", "r²SCAN+rVV10": "0", "rev-vdW-DF2": "0"}, "charges_stable_within_the_gap": {"HSE06": [1, 0], "screened hybrid": [1, 0, -1]}, "charge_transition_levels": [{"transition": "(+1/0)", "from_the_vacuum_eV": {"HSE06": -5.2, "screened hybrid": -5.28, "r²SCAN+rVV10": -5.28, "rev-vdW-DF2": -5.35, "r²SCAN+rVV10 with spin–orbit coupling": -5.29}, "above_the_valence_band_eV": {"HSE06": 0.62, "screened hybrid": 0.83, "r²SCAN+rVV10": 0.39, "rev-vdW-DF2": 0.29, "r²SCAN+rVV10 with spin–orbit coupling": 0.14}, "below_the_conduction_band_eV": {"HSE06": 1.62, "screened hybrid": 1.93, "r²SCAN+rVV10": 1.46, "rev-vdW-DF2": 1.45, "r²SCAN+rVV10 with spin–orbit coupling": 1.44}}, {"transition": "(0/-1)", "from_the_vacuum_eV": {"HSE06": -3.56, "screened hybrid": -3.64, "r²SCAN+rVV10": -3.76, "rev-vdW-DF2": -4.04, "r²SCAN+rVV10 with spin–orbit coupling": -3.75}, "above_the_valence_band_eV": {"HSE06": 2.26, "screened hybrid": 2.48, "r²SCAN+rVV10": 1.9, "rev-vdW-DF2": 1.6, "r²SCAN+rVV10 with spin–orbit coupling": 1.67}, "below_the_conduction_band_eV": {"HSE06": -0.02, "screened hybrid": 0.29, "r²SCAN+rVV10": -0.05, "rev-vdW-DF2": 0.14, "r²SCAN+rVV10 with spin–orbit coupling": -0.09}}], "agreement_of_the_methods": "HSE06, r²SCAN+rVV10 and rev-vdW-DF2 agree on the sign of the formation energy from the elements, and span 0.33 eV, or 12% of the largest. HSE06, screened hybrid, r²SCAN+rVV10 and rev-vdW-DF2 agree on its charge at mid-gap. From the vacuum, the 4 functionals' (+1/0) levels span 0.15 eV, or 7% of HSE06's gap. From the vacuum, the 4 functionals' (0/-1) levels span 0.48 eV, or 21% of HSE06's gap.", "states": [{"charge": 1, "method": "HSE06", "net_spin_μB": 0, "structure": "One Au lies 2.20 Å beyond the sheet's outer plane of atoms, in line with a site of S along the normal, with 1 S at 2.26 Å.", "Bader_charges_e": ["Au +0.33"], "one_electron_levels_in_the_gap_eV": {"HSE06": ["1.09: empty, 60% on Au, 20% on S, 16% on W, 5% on Se"], "r²SCAN+rVV10 with spin–orbit coupling": ["0.51 (×2): empty"]}, "charge_correction_eV": 0.93, "nearest_atoms": ["Au 0.00 0.00 3.82", "S 0.00 0.00 1.56", "S 1.62 -2.80 1.62", "S -1.62 -2.80 1.62", "S 3.24 0.00 1.62", "S -3.24 0.00 1.62", "S 1.62 2.81 1.62", "S -1.62 2.81 1.62"], "next_states_found": [{"higher_by_eV": {"HSE06": 0.09}, "net_spin_μB": 0, "structure": "One Au lies 1.92 Å beyond the sheet's outer plane of atoms, bridging two atoms, with 2 S at 2.51 and 2.53 Å."}]}, {"charge": 0, "method": "HSE06", "net_spin_μB": 1, "structure": "One Au lies 2.38 Å beyond the sheet's outer plane of atoms, in line with a site of S along the normal, with 1 S at 2.39 Å.", "largest_moments_μB": ["Au 0.69", "S 0.08"], "Bader_charges_e": ["Au -0.06"], "one_electron_levels_in_the_gap_eV": {"HSE06": ["1.10: up, filled, 62% on Au, 18% on S, 15% on W, 5% on Se", "2.14: down, empty, 33% on W, 30% on Au, 20% on S, 17% on Se"], "r²SCAN+rVV10 with spin–orbit coupling": ["0.68: filled", "1.46: empty"]}, "nearest_atoms": ["Au 0.00 0.00 4.00", "S -0.01 0.00 1.60", "S 1.61 2.79 1.61", "S 3.22 0.00 1.61", "S -1.62 2.79 1.61", "S 1.61 -2.80 1.61", "S -1.62 -2.80 1.61", "S -3.23 0.00 1.61"]}, {"charge": -1, "method": "HSE06", "net_spin_μB": 0, "structure": "One Au lies 2.23 Å beyond the sheet's outer plane of atoms, in a hollow, with 3 S at 2.87 Å.", "Bader_charges_e": ["Au -0.32"], "one_electron_levels_in_the_gap_eV": {"HSE06": ["1.65: filled, 48% on Au, 24% on W, 19% on S, 9% on Se"], "r²SCAN+rVV10 with spin–orbit coupling": ["0.03 (×4): filled", "0.06 (×2): filled", "1.13 (×2): filled"]}, "charge_correction_eV": 0.89, "nearest_atoms": ["Au 0.00 0.00 3.85", "S 0.00 -1.83 1.65", "S -1.59 0.92 1.65", "S 1.59 0.92 1.65", "W -1.59 -0.92 0.10", "W 1.60 -0.92 0.10", "W 0.00 1.85 0.10"]}], "run_times": ["r²SCAN+rVV10 single point in our DFT code (48 atoms): 16 s on 4 vCPUs (AMD EPYC).", "r²SCAN+rVV10 rough relaxations of the search, up to eight in turn, in our DFT code, 19 runs (49 atoms): 66 to 18,781 s each on 4 vCPUs (AMD EPYC, Intel Xeon).", "relaxations with a learned potential, and not DFT (49 atoms): 13 s on one shared H100.", "relaxations with the learned potential PET-MAD, and not DFT (49 atoms): 135 s on 16 vCPUs (AMD EPYC).", "r²SCAN+rVV10 single point in our DFT code, 5 runs (108 to 109 atoms): 30 to 76 s each on 16 vCPUs (AMD EPYC).", "r²SCAN+rVV10 relaxation in our DFT code, 8 runs (109 atoms): 44 to 443 s each on 16 vCPUs (AMD EPYC, Intel Xeon).", "HSE06 single point in our DFT code (108 atoms): 14 s on one H200.", "HSE06 relaxation in our DFT code, 8 runs (109 atoms): 12 to 22 s each on one H200.", "HSE06 search for a lower electronic state in our DFT code, 3 runs (109 atoms): 30 to 49 s each on one H200.", "HSE06 search for a lower electronic state in our DFT code (109 atoms): 57 s on one H100.", "r²SCAN+rVV10 search for a lower electronic state in our DFT code, 3 runs (109 atoms): 248 to 430 s each on 16 vCPUs (Intel Xeon).", "screened hybrid single point in our DFT code (108 atoms): 34 s on one H200.", "screened hybrid single point with a search for a lower electronic state in our DFT code, 3 runs (109 atoms): 38 to 77 s each on one H200.", "rev-vdW-DF2 single point in our DFT code (108 atoms): 26 s on 16 vCPUs (AMD EPYC).", "rev-vdW-DF2 relaxation with a search for a lower electronic state in our DFT code, 3 runs (109 atoms): 54 to 152 s each on 16 vCPUs (AMD EPYC).", "r²SCAN+rVV10 spin–orbit single point in our DFT code (108 atoms): 15 s on one H200.", "r²SCAN+rVV10 spin–orbit single point with a search for a lower electronic state in our DFT code, 3 runs (109 atoms): 17 to 26 s each on one H200."]}